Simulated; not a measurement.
{"material": "amorphous Si₀.₈Ti₀.₂O₂ on GaN", "family": "amorphous insulators on GaN and silicon carbide", "design": {"channel": "GaN", "host": "Si", "guest": "Ti", "share": 0.2, "nitrogen": 0}, "what": "one cell of amorphous Si₀.₈Ti₀.₂O₂", "formula": "Ti8O80Si32", "method": "Quenched from the melt with the learned potential PET-MAD, which also gave the vibrations, and relaxed with its cell in r²SCAN (our DFT code). The gap with vibrations is from one snapshot, so its difference from the gap at rest is noisy. A gap is at Γ. It passes over one filled level for every 20 anions, and up to as many empty ones that are spread over fewer than ten atoms. The optical permittivity is from r²SCAN in VASP.", "check_against_measurements": {"summary": "Barriers for holes were compared with 18 photoemission values from three groups, mostly of simple oxides on GaN. A change of insulator within one group's values was 0.63 eV off, against 1.03 eV for predicting no change, but among the metal oxides alone it was hardly better than predicting no change. Barriers for electrons failed the same check (1.6 eV off, no better than no change), and oxynitrides, the interface's own dipole and the other properties are unchecked.", "properties": {"barrier for holes": {"bar": "missed, with an error in a change of 0.63 eV, where 0.5 was allowed and predicting no change gives 1.03", "least_change_taken_as_resolved": "0.65 eV"}}, "failed": {"barrier for electrons": "an error in a change of 1.63 eV, against a bar of 0.50 and 1.60 for predicting no change"}}, "known_limit": "Against 12 measured cases on GaN and SiC, ten of this method's conduction edges were within about 0.8 eV, as often high as low. MgO's was about 3 eV too low, and that of an oxide of Al and Ti 1.5 eV too high. So a change in the barrier for electrons between insulators was no better than predicting none.", "caveats": ["By our own rule, a cell is partly crystallised if its cations' strongest Bragg peak is over half a perfect crystal's. Glassy ones have 0.15 to 0.4 of it, and some lie between.", "The hybrid's gaps of these glasses can miss those of real films by about 2 eV either way. Silica's is 9.9 eV against a measured 8.9 (Afanas'ev and Stesmans, 2000), and MgO's barriers on GaN are 2.3 eV for holes and 0.1 for electrons, against a measured 1.2 and 2.8 (Supardan and colleagues, 2019)."], "quench_ps": 13.8, "partly_crystallised": false, "density_g_cm3": 2.312, "optical_permittivity_zz": 2.418, "gap_ev": {"r2scan": 3.974, "hse06": 5.274, "dielectric_dependent_pbe0": 7.744, "dielectric_dependent_pbe0_with_vibrations": 7.873}, "cations": {"Si": {"anions_around": 4.0, "median_bond_angstrom": 1.623}, "Ti": {"anions_around": 5.125, "median_bond_angstrom": 1.863}}, "largest_force_left_ev_angstrom": 0.069, "structure_from_learned_potential": {"lattice_angstrom": [[12.253, 0.0, 0.0], [0.0, 12.253, 0.0], [0.0, 0.0, 12.253]], "sites_fractional": [["O", 0.0189, 0.7411, 0.6037], ["O", 0.3279, 0.8188, 0.0288], ["O", 0.8197, 0.5465, 0.2465], ["O", 0.6712, 0.411, 0.34], ["O", 0.4465, 0.5213, 0.7195], ["Si", 0.8471, 0.8075, 0.3437], ["Si", 0.1566, 0.5193, 0.5456], ["O", 0.9034, 0.6506, 0.0651], ["O", 0.3181, 0.7485, 0.4214], ["O", 0.0116, 0.4319, 0.8328], ["O", 0.9444, 0.7421, 0.4034], ["O", 0.7394, 0.0902, 0.4234], ["Si", 0.6381, 0.7174, 0.4656], ["O", 0.3445, 0.6915, 0.8483], ["Si", 0.0377, 0.4261, 0.9634], ["O", 0.8719, 0.5947, 0.5523], ["Si", 0.5851, 0.4709, 0.424], ["O", 0.8751, 0.0549, 0.8347], ["O", 0.457, 0.7043, 0.6289], ["Si", 0.296, 0.0663, 0.1238], ["Si", 0.4026, 0.3984, 0.278], ["O", 0.0735, 0.3193, 0.3256], ["Si", 0.3799, 0.916, 0.9523], ["Si", 0.1937, 0.339, 0.3749], ["Si", 0.3381, 0.2354, 0.7069], ["O", 0.6611, 0.8878, 0.7754], ["O", 0.211, 0.9642, 0.1399], ["O", 0.0779, 0.5887, 0.4623], ["Si", 0.6168, 0.63, 0.9972], ["O", 0.0128, 0.1085, 0.6743], ["O", 0.2021, 0.5527, 0.8117], ["O", 0.2143, 0.75, 0.2159], ["O", 0.2016, 0.0098, 0.6787], ["Ti", 0.7459, 0.8431, 0.6698], ["O", 0.575, 0.4313, 0.551], ["Si", 0.406, 0.5716, 0.1261], ["O", 0.498, 0.6253, 0.0496], ["O", 0.7364, 0.7779, 0.4051], ["O", 0.3808, 0.0239, 0.03], ["O", 0.7996, 0.0932, 0.2168], ["Si", 0.3663, 0.173, 0.3423], ["Si", 0.4617, 0.0744, 0.5641], ["Si", 0.0776, 0.5297, 0.7729], ["Si", 0.8382, 0.0648, 0.3405], ["O", 0.832, 0.7641, 0.2205], ["Ti", 0.2161, 0.226, 0.9356], ["O", 0.5976, 0.3797, 0.7562], ["O", 0.5905, 0.1057, 0.5788], ["O", 0.9291, 0.393, 0.0293], ["O", 0.307, 0.9284, 0.8436], ["Si", 0.8784, 0.1325, 0.1169], ["O", 0.2858, 0.8065, 0.6558], ["Si", 0.9784, 0.6641, 0.503], ["Si", 0.329, 0.7396, 0.2926], ["Ti", 0.2405, 0.6418, 0.9374], ["O", 0.8323, 0.722, 0.7238], ["O", 0.0109, 0.6443, 0.8078], ["O", 0.8129, 0.2098, 0.0318], ["O", 0.402, 0.1266, 0.6695], ["O", 0.6342, 0.5306, 0.9133], ["Si", 0.2741, 0.8486, 0.1484], ["Si", 0.8982, 0.0515, 0.7048], ["O", 0.8731, 0.9371, 0.3478], ["Ti", 0.9885, 0.7892, 0.7387], ["O", 0.2619, 0.5805, 0.5917], ["O", 0.7393, 0.3881, 0.1261], ["O", 0.3785, 0.8514, 0.2347], ["O", 0.6379, 0.7357, 0.9225], ["O", 0.6878, 0.7018, 0.5963], ["O", 0.9772, 0.2034, 0.1697], ["Ti", 0.8661, 0.9524, 0.9416], ["O", 0.072, 0.4992, 0.6467], ["O", 0.8651, 0.34, 0.2956], ["O", 0.2707, 0.4096, 0.2929], ["Si", 0.6286, 0.8641, 0.9033], ["Si", 0.8072, 0.3418, 0.0203], ["O", 0.6281, 0.5948, 0.424], ["O", 0.4366, 0.447, 0.1601], ["Si", 0.7085, 0.0612, 0.5476], ["O", 0.932, 0.8232, 0.9015], ["O", 0.2401, 0.1721, 0.071], ["O", 0.7525, 0.5208, 0.7282], ["O", 0.1843, 0.4041, 0.4885], ["O", 0.464, 0.4622, 0.3754], ["Si", 0.9657, 0.2547, 0.2922], ["Si", 0.7713, 0.422, 0.2525], ["O", 0.7225, 0.9273, 0.9718], ["Ti", 0.4026, 0.8051, 0.5365], ["Si", 0.2351, 0.8956, 0.7369], ["Si", 0.7873, 0.6203, 0.6506], ["Si", 0.6862, 0.4501, 0.8237], ["O", 0.8023, 0.1045, 0.6317], ["O", 0.3476, 0.0896, 0.2423], ["O", 0.1345, 0.7452, 0.9825], ["O", 0.7606, 0.3697, 0.8991], ["Si", 0.8135, 0.6477, 0.1601], ["O", 0.2095, 0.2215, 0.6678], ["O", 0.8915, 0.9159, 0.6842], ["Si", 0.5059, 0.4175, 0.6657], ["O", 0.5326, 0.7891, 0.4552], ["O", 0.407, 0.3311, 0.6482], ["O", 0.6969, 0.6357, 0.1013], ["O", 0.2511, 0.2207, 0.3889], ["O", 0.1364, 0.3412, 0.9772], ["Si", 0.1387, 0.1194, 0.7163], ["O", 0.3296, 0.2504, 0.8397], ["O", 0.3929, 0.6345, 0.2425], ["O", 0.4354, 0.9471, 0.5667], ["O", 0.1356, 0.1357, 0.8493], ["Ti", 0.3511, 0.6348, 0.7041], ["O", 0.4368, 0.2717, 0.2891], ["O", 0.2972, 0.5709, 0.0523], ["Ti", 0.0054, 0.6855, 0.9651], ["O", 0.4274, 0.1213, 0.4453], ["O", 0.1142, 0.8497, 0.7748], ["O", 0.9379, 0.149, 0.3696], ["O", 0.7079, 0.9286, 0.5591], ["O", 0.9226, 0.0235, 0.0567], ["O", 0.506, 0.9013, 0.9209], ["O", 0.0776, 0.549, 0.9917]]}, "structure_after_r2scan": {"lattice_angstrom": [[12.221, -0.194, 0.158], [-0.194, 12.52, -0.039], [0.158, -0.039, 12.027]], "sites_fractional": [["O", 0.0258, 0.7408, 0.6015], ["O", 0.3247, 0.8256, 0.0325], ["O", 0.8253, 0.5384, 0.2488], ["O", 0.6728, 0.4086, 0.348], ["O", 0.4389, 0.5221, 0.7221], ["Si", 0.8533, 0.8053, 0.3385], ["Si", 0.1551, 0.5256, 0.5381], ["O", 0.8909, 0.6342, 0.0534], ["O", 0.3153, 0.7517, 0.4284], ["O", 0.0093, 0.4347, 0.8297], ["O", 0.9516, 0.7491, 0.4008], ["O", 0.7376, 0.0737, 0.4159], ["Si", 0.6398, 0.7147, 0.4644], ["O", 0.338, 0.6904, 0.8529], ["Si", 0.0377, 0.4277, 0.9612], ["O", 0.8732, 0.5998, 0.5456], ["Si", 0.5857, 0.4732, 0.4262], ["O", 0.8761, 0.0467, 0.8291], ["O", 0.4547, 0.7097, 0.6374], ["Si", 0.2917, 0.0685, 0.1243], ["Si", 0.4056, 0.4003, 0.2768], ["O", 0.0763, 0.3102, 0.3261], ["Si", 0.3816, 0.919, 0.9544], ["Si", 0.1946, 0.3381, 0.3756], ["Si", 0.3395, 0.2328, 0.7058], ["O", 0.6684, 0.882, 0.7841], ["O", 0.2103, 0.9644, 0.1493], ["O", 0.0816, 0.5941, 0.4525], ["Si", 0.6173, 0.6339, 0.0074], ["O", 0.0177, 0.0979, 0.664], ["O", 0.1992, 0.5546, 0.8057], ["O", 0.2118, 0.7542, 0.2231], ["O", 0.2073, 0.0092, 0.6804], ["Ti", 0.7457, 0.8377, 0.6698], ["O", 0.5761, 0.4406, 0.5568], ["Si", 0.4025, 0.576, 0.1301], ["O", 0.4931, 0.6345, 0.0507], ["O", 0.7422, 0.7762, 0.4055], ["O", 0.3786, 0.0284, 0.0288], ["O", 0.7993, 0.0896, 0.2071], ["Si", 0.3689, 0.1799, 0.3427], ["Si", 0.4638, 0.0755, 0.5605], ["Si", 0.0739, 0.5336, 0.7687], ["Si", 0.8385, 0.057, 0.3299], ["O", 0.8406, 0.7523, 0.2167], ["Ti", 0.2073, 0.2249, 0.9356], ["O", 0.5902, 0.3886, 0.7651], ["O", 0.5941, 0.1005, 0.5775], ["O", 0.9282, 0.3935, 0.03], ["O", 0.3138, 0.9277, 0.8422], ["Si", 0.8789, 0.1367, 0.1071], ["O", 0.2828, 0.8087, 0.6559], ["Si", 0.9836, 0.668, 0.4969], ["Si", 0.3264, 0.743, 0.2969], ["Ti", 0.2329, 0.6357, 0.9429], ["O", 0.8325, 0.7209, 0.7226], ["O", 0.0091, 0.6455, 0.8059], ["O", 0.8132, 0.2111, 0.0229], ["O", 0.4058, 0.1287, 0.6688], ["O", 0.6371, 0.541, 0.9168], ["Si", 0.2733, 0.853, 0.1557], ["Si", 0.9008, 0.0423, 0.6969], ["O", 0.8762, 0.9335, 0.3326], ["Ti", 0.9887, 0.7893, 0.737], ["O", 0.2619, 0.5844, 0.5856], ["O", 0.7394, 0.379, 0.1325], ["O", 0.3788, 0.8539, 0.2397], ["O", 0.6481, 0.7433, 0.9436], ["O", 0.6868, 0.6963, 0.5967], ["O", 0.9746, 0.2105, 0.1625], ["Ti", 0.8704, 0.9508, 0.9416], ["O", 0.0652, 0.5081, 0.6397], ["O", 0.8669, 0.337, 0.3022], ["O", 0.273, 0.4062, 0.2889], ["Si", 0.6332, 0.8663, 0.9159], ["Si", 0.8059, 0.341, 0.0201], ["O", 0.6291, 0.5956, 0.4171], ["O", 0.4416, 0.4569, 0.1607], ["Si", 0.7087, 0.0507, 0.5444], ["O", 0.9304, 0.8199, 0.9045], ["O", 0.231, 0.1673, 0.0707], ["O", 0.7536, 0.5218, 0.7271], ["O", 0.1797, 0.4097, 0.4859], ["O", 0.4641, 0.4609, 0.3793], ["Si", 0.9646, 0.2524, 0.2909], ["Si", 0.775, 0.4158, 0.2583], ["O", 0.726, 0.9353, 0.9813], ["Ti", 0.4036, 0.8071, 0.5401], ["Si", 0.2358, 0.8971, 0.7385], ["Si", 0.7875, 0.6204, 0.6478], ["Si", 0.6845, 0.4563, 0.8285], ["O", 0.8069, 0.0938, 0.6241], ["O", 0.3447, 0.0975, 0.2422], ["O", 0.1319, 0.7413, 0.9864], ["O", 0.7555, 0.3767, 0.9027], ["Si", 0.8118, 0.6362, 0.1622], ["O", 0.2128, 0.2157, 0.663], ["O", 0.8934, 0.9093, 0.6767], ["Si", 0.5025, 0.4221, 0.6716], ["O", 0.5353, 0.7838, 0.4569], ["O", 0.4081, 0.3312, 0.6498], ["O", 0.6885, 0.6253, 0.1179], ["O", 0.2565, 0.2276, 0.3966], ["O", 0.1343, 0.344, 0.9725], ["Si", 0.1403, 0.1142, 0.7127], ["O", 0.3257, 0.2466, 0.8412], ["O", 0.3866, 0.6381, 0.2483], ["O", 0.4342, 0.9504, 0.559], ["O", 0.1282, 0.1342, 0.8476], ["Ti", 0.3467, 0.6328, 0.7063], ["O", 0.4399, 0.277, 0.2837], ["O", 0.2927, 0.57, 0.0588], ["Ti", 0.0004, 0.6858, 0.9634], ["O", 0.4324, 0.1279, 0.4429], ["O", 0.1122, 0.8543, 0.7796], ["O", 0.9356, 0.1438, 0.3625], ["O", 0.7039, 0.9216, 0.5618], ["O", 0.9315, 0.033, 0.0471], ["O", 0.5097, 0.9009, 0.9303], ["O", 0.0777, 0.5501, 0.9893]]}, "run_times": ["r²SCAN and HSE06 on the channel's crystal in our DFT code (4 atoms): 11 s on 16 vCPUs (Intel Xeon).", "melt, quench and vibrations of the glass with PET-MAD, 6 runs (120 atoms): 1,881 to 2,859 s each on 4 vCPUs (AMD EPYC).", "r²SCAN relaxation of the glass in our DFT code, 6 runs (120 atoms): 203 to 392 s each on 16 vCPUs (AMD EPYC).", "levels of the glass in our DFT code, once with HSE06 and twice with dielectric-dependent PBE0, 6 runs (120 atoms): 291 to 526 s each on 16 vCPUs (AMD EPYC, Intel Xeon).", "melt and quench of the insulator on the channel with PET-MAD, 10 runs (297 atoms): 1,023 to 2,937 s each on 16 vCPUs (AMD EPYC, Intel Xeon).", "r²SCAN relaxation of the stack in our DFT code, 10 runs (387 atoms): 346 to 816 s each on 16 vCPUs (AMD EPYC, Intel Xeon)."]}